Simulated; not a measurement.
{"formula": "Mo5SiP2", "space_group": "Immm", "property": "optical response and colour of a metal", "method": {"name": "r²SCAN", "program": "dft", "known_error": "In our tests on 21 metals, its reflectance near 633 nm missed the measured one by 4 percentage points in the median, but by 19 to 28 in copper, TiN and AuAl₂, and in an earlier test by 38 in VN."}, "notes": ["The spectrum is that of independent particles, without local fields or spin–orbit coupling. The free electrons' damping isn't calculated, but taken as 0.1 eV. The transitions between bands are smeared by 0.1 eV, and their lifetimes, which would smooth peaks and dips, are left out.", "A reflectance is a flat surface's at normal incidence, and the colour is that of its mirror reflection in daylight. They and ε are means over polarisations. The film is free-standing and has that mean ε, and the sunlight is AM1.5G. The sphere is far smaller than the wavelength, and a value for a range is a mean over photon energy. The dip is the lowest clear local minimum from 390 to 750 nm, and its place is only rough.", "The lowest plasmon is taken as the first energy at which ε₁ rises through zero with an ε₂ under 2, or under 5 if that zero is sharp. The strongest peak of energy loss can lie far higher. Over 8 eV ε₁ often grazes zero, so the plasmon can be many eV wide, and another zero could have counted. Its energy hasn't been tested against measurement."], "values": {"unscreened_plasma_energy_of_free_electrons_eV": 3.41, "least_unscreened_plasma_energy_over_polarisations_eV": 2.36, "polarisation_of_plasmon_and_onset": "along a", "lowest_plasmon_eV": 23.57, "interband_onset_eV": null, "reflectance_percent": {"450 nm": 52, "550 nm": 49, "633 nm": 51, "650 nm": 52}, "permittivity_at_633_nm": {"ε1": 7.1, "ε2": 23}, "dip_in_reflectance": {"wavelength_nm": 540, "reflectance_percent": 49}, "interband_ε2": {"0.5 eV": 82, "0.75 eV": 59, "1 eV": 42, "1.25 eV": 28, "1.5 eV": 24, "2 eV": 22, "3 eV": 24, "5 eV": 12}, "colour_CIELAB": {"L*": 76, "a*": 2, "b*": -3, "C*": 3}, "sunlight_absorbed_by_an_opaque_piece_percent": 43, "daylight_through_a_10_nm_film_percent": 21, "width_of_hyperbolic_range_eV": 0.0, "absorption_of_a_small_sphere_in_water_um2_per_um3": {"400 to 700 nm": 9.2, "700 to 1350 nm": 5.1}, "mean_interband_ε2_from_800_to_2500_nm": 45}, "structure": {"cell": {"a": 3.171, "b": 6.295, "c": 11.756}, "sites": [["Mo", "2a", 0, 0, 0], ["Mo", "8l", 0, 0.2448, 0.3674], ["Si", "2d", 0.5, 0, 0.5], ["P", "4i", 0, 0, 0.2135]], "relaxed_in": "r²SCAN", "starting_structure": "a calculated one from the Alexandria database"}, "ground_state": {"method": "r²SCAN", "program": "dft", "energy_above_hull_meV_per_atom": 117, "magnetic_order": "none"}, "notes_on_the_results": {"notes": ["The free electrons' plasma energy is 3.41 eV (4.0 along a, 3.6 along b and 2.4 along c). The plasmon is given for light polarised along a, where the crystal conducts best. That polarisation's ε₁ first rises through zero at 1.56 eV, but with an ε₂ of 15 that is too damped to count as a plasmon. The lowest zero that is sharp, or has little loss, is the plasmon at 23.57 eV.", "Up to 8 eV, the mean ε₂ of the transitions between bands has a local peak of 25 at 3.0 eV. For light polarised along a, the ε₂ of the transitions between bands is already over 1 at 0.3 eV, the lowest energy that is looked at, so no onset is given. A clear window, in which it stays under 1 just above the plasmon, is looked for only where the plasmon lies under 5 eV.", "At 633 nm, depending on the polarisation, it reflects 47% along a, 53% along b and 55% along c, a contrast of 8 points.", "The absorption of a small sphere of it in water has no strong, clear peak between 0.5 and 5 eV, but rises to 41 μm² per μm³ by 5 eV. The sphere's plasmon needs ε₁ near −3.5 and a small ε₂.", "From 0.3 eV, the lowest energy that is looked at, to 1.56 eV, ε₁ is negative for one polarisation and positive for another, and that is the widest of several such stretches. But to count as hyperbolic it has to be larger in size than ε₂ in both, and no such range is 0.05 eV wide. Within that stretch it comes nearest at 0.36 eV, where ε is −52 + 121i along a, −39 + 113i along b and 33 + 80i along c."]}, "run_times": {"this_property": ["r²SCAN single point with independent-particle optics (8 atoms, 540 k-points, 270-point k-mesh for the optics, 106 bands, k·p interpolation between the k-points): 68 s on 4 vCPUs (Intel Xeon)."]}}